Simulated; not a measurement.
{"formula": "La12Fe6Ge", "space_group": "Im-3", "property": "relaxed structure and formation energy", "method": {"name": "r²SCAN", "program": "dft", "known_error": "On magnetic metals in our tests, it missed measured formation enthalpies by 0.08 eV per atom and volumes by 2% on average. Its competing phases and elements may have used any of our builds. Put on one zero, their energies agreed within 0.13 meV per atom in nine of ten, but about one magnetic run in fifty ended in another state."}, "notes": ["The hull is built from a list of measured and predicted phases of these elements, in the same method. Most of those were relaxed by a learned potential and then loosely by DFT, which in a few left the potential's cell as it was.", "In our tests the cohesive energies of 22 transition metals missed by 0.4 eV per atom on average, and a compound carries its elements' errors in proportion.", "The states at the Fermi level are averaged over about 0.1 eV.", "The formation energy is relative to double hcp La, ferromagnetic bcc Fe and diamond Ge.", "Our list of phases has no other structure of this formula, so none was compared.", "r²SCAN puts the magnetic metals Cr, Fe and Co too low in energy beside many of their compounds, so one that has been made can seem unstable, most of all where that element is among its competing phases. In our tests, the formation energies of CoSb, Co₂P, Zr₂Co, HfCo₂, FeGe, FeSi and Cr₃Si lay about 0.1 to 0.2 eV per atom above measured ones, but those of Pt's alloys with Cr or Fe (CrPt₃, FePt, FePt₃ and Fe₃Pt) lay about as far below.", "A non-collinear magnetic order, of which none was calculated, may be lower.", "r²SCAN can give a metal moments that are too large, or that the real one lacks, and can choose the wrong order."], "caution": "Some of these results are doubtful; see the notes after them.", "structure": {"cell": {"a": 10.233}, "sites": [["La", "24g", 0, 0.1936, 0.2962], ["Fe", "12e", 0.1084, 0, 0.5], ["Ge", "2a", 0, 0, 0]], "relaxed_in": "r²SCAN", "before_relaxation": {"source": "a guess, made by putting other elements into a known structure and scaling its cell", "space_group": "Im-3", "cell": {"a": 10.17}, "sites": [["La", "24g", 0, 0.1797, 0.3077], ["Fe", "12e", 0.1263, 0, 0.5], ["Ge", "2a", 0, 0, 0]]}}, "values": {"formation_energy_eV_per_atom": 0.068, "energy_above_hull_meV_per_atom": 191, "cohesive_energy_eV_per_atom": 4.09, "band_gap_eV": 0.0, "states_at_fermi_level_per_eV_per_atom": 1.0, "unenhanced_sommerfeld_coefficient_mJ_per_K2_per_mol_of_atoms": 2.36, "density_g_per_cm3": 6.43, "volume_Å3_per_atom": 28.2, "magnetic_order": "antiferromagnetic", "kind_of_order_is_decided_in_this_method": true, "net_moment_μB_per_formula_unit": 0.0, "dimensions_of_bonding": 3, "is_polar": false, "nearest_neighbours_Å": {"Fe–Fe": 2.22, "La–Fe": 2.91, "La–Ge": 3.62}, "neighbours": {"La": "4 Fe (1 at 2.91, 2 at 3.08 and 1 at 3.68 Å), 1 Ge at 3.62 Å and 9 La (8 at 3.77 and 1 at 3.96 Å)", "Fe": "1 Fe at 2.22 Å and 8 La (2 at 2.91, 4 at 3.08 and 2 at 3.68 Å)", "Ge": "12 La at 3.62 Å [icosahedron]"}, "lowest_mixture_of_other_formulas": [{"formula": "La", "share_of_atoms": 0.509}, {"formula": "Fe", "share_of_atoms": 0.316}, {"formula": "La7Ge3", "space_group": "P6_3mc", "share_of_atoms": 0.175, "formation_energy_eV_per_atom": -0.696, "structure_is_from": "Alexandria"}], "energy_above_that_mixture_meV_per_atom": 191}, "notes_on_the_results": {"notes": ["DFT reaches this structure both by itself and after a learned potential has taken the relaxation's first steps. No distortion of lower symmetry was looked for, except any that an order of spins or orbitals brings, so the crystal may be unstable against one.", "In its magnetic order, a distortion strains the crystal by up to 1.9% and shifts atoms by up to 0.10 Å, which is averaged out in the structure that is given."]}, "run_times": {"relaxation_and_ground_state": ["The learned potential PET-OMat, first guess at the structure, which DFT may not use (19 atoms): 8 s on 4 vCPUs (Intel Xeon).", "r²SCAN single point, 3 runs (19 atoms): from 27 s (5×5×5 k-mesh, light settings) to 41 s (3×3×3 k-mesh, spin-polarised) on 4 vCPUs (Intel Xeon), summing to 98 s.", "r²SCAN single point, 18 runs (spin-polarised): from 11 s (19 atoms, 108 k-points, light settings) to 3.3 min (19 atoms, 5×5×5 k-mesh, light settings) on 16 vCPUs, summing to 19 min.", "r²SCAN relaxation, 4 runs (spin-polarised): from 22 s (19 atoms, 5×5×5 k-mesh, 5 steps) to 2.7 min (38 atoms, 54 k-points, 8 steps) on 16 vCPUs, summing to 5.0 min.", "r²SCAN single point with band energies (38 atoms, 108 k-points, bands at 72 k-points, spin-polarised): 7.0 min on 16 vCPUs (AMD EPYC).", "Together these used 8.4 vCPU-hours."]}}